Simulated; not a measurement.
{"series": "Wet etching of SiF₃–Si(SiH₃)₃, with 3 further water molecules", "what_changes": "the etchant", "about": "These values are gathered from the members' own records, and the series may have further members that aren't given here. A pair of members is compared in the methods that have both. The methods disagree on it if two put it in opposite orders, each by more than any stated margin, and it's otherwise too close to tell if one is within that margin. Signs are counted likewise. A percentage is null where the mean size is within the margin. Agreement between methods doesn't show that they're right.", "quantities": [{"quantity": "the free-energy barrier at 25 °C, in kJ/mol, as the largest rise from the separate reactants, their complex or an intermediate", "methods_and_checks": ["Each cluster is a free molecule, whose name gives the bond that breaks after a dash, or as atoms 1 and 2 of its SMILES, and one step's rate isn't a film's etch rate. The functionals' values are def2-TZVPD single points by PySCF 2.15.1, in SMD water unless another continuum is named, on B3LYP-D4's structures, which a learned potential proposed, and with B3LYP-D4's vibrations. Any CCSD(T) is Psi4 1.11's DLPNO, with MP2's correction to the basis limit and ωB97M-V's solvation. The separate reactants are the cluster alone, and the etchant with its waters, each at 1 mol/L but for water, which is pure. Every method's barrier is along the path whose top is the lowest found by ωB97M-V, though it may start from a minimum beside that path, and every method's highest free energy is on that same path, which needn't be the lowest by the other methods. These calculations missed their check against measurements. ωB97M-V's barriers are 13 kJ/mol (17%) off on average for molecules in water, and order 49 of 53 clearly different pairs rightly, but its differences are about as far off as the measured ones are large. Against films' etch rates it's 27 kJ/mol (30%) off for Si, Ge and their compounds, and 44 (54%) too low for metals' oxides. It orders only 24 of 35 clear pairs of films rightly, and wrongly makes nitride faster than silica in dilute HF, and Ge slower than Si in H₂O₂.", {"for": ["OH⁻"], "about": "Water's own path also runs in such a bath, so a barrier above water's doesn't mean that this etchant slows the step."}, {"for": ["H₂O₂, as an oxidant", "HO₂⁻, as an oxidant", "peracetic acid, as an oxidant"], "about": "In our oxidations by peroxides, ωB97M-V is on average 14 kJ/mol (about 12% of the barrier) above CCSD(T) at 100 highest saddles whose O–O is over 1.7 Å, by up to 49, but on average level with it at 292 shorter ones. So a barrier with a long O–O is probably too high, and its choice between two mechanisms with unlike O–O lengths is unreliable."}, {"for": ["H₂O₂, as an oxidant", "HO₂⁻, as an oxidant", "peracetic acid, as an oxidant"], "about": "The products' complex is the lowest oxidised form that was found, which may lie further steps beyond the last saddle."}], "members": [{"member": "water", "note": "Associative.", "ωB97M-V": 69.1, "PBE0-D3(BJ)": 68.8, "r²SCAN-D4": 60.9, "LC-ωPBE-D3(BJ)": 84.7, "ωB97M-V in C-PCM": 90.4}, {"member": "OH⁻", "note": "Associative.", "ωB97M-V": 45.8, "PBE0-D3(BJ)": 38.8, "r²SCAN-D4": 34.8, "LC-ωPBE-D3(BJ)": 57.9, "ωB97M-V in C-PCM": 43.9}, {"member": "H₂O₂, as an oxidant", "note": "Oxidation in several steps.", "ωB97M-V": 55.9, "PBE0-D3(BJ)": 42.2, "r²SCAN-D4": 27.8, "LC-ωPBE-D3(BJ)": 74.5, "ωB97M-V in C-PCM": 68.1}, {"member": "HO₂⁻, as an oxidant", "note": "Oxidation in several steps.", "ωB97M-V": 35.7, "PBE0-D3(BJ)": 38.8, "r²SCAN-D4": 31.8, "LC-ωPBE-D3(BJ)": 53.1, "ωB97M-V in C-PCM": 37.4}, {"member": "peracetic acid, as an oxidant", "note": "Oxidation in several steps.", "ωB97M-V": 47.3, "PBE0-D3(BJ)": 37.7, "r²SCAN-D4": 29.3, "LC-ωPBE-D3(BJ)": 66.2, "ωB97M-V in C-PCM": 59.7}], "agreement": {"margin": 4.0, "all methods": {"on_each_member's_sign": {"agree": 5, "disagree": 0}, "on_each_pair's_order": {"agree": 4, "disagree": 2, "too_close_to_tell": 4}}, "PBE0-D3(BJ) against ωB97M-V": {"on_each_member's_sign": {"agree": 5, "disagree": 0}, "on_each_pair's_order": {"agree": 5, "disagree": 0, "too_close_to_tell": 5}, "mean_difference": -5.5, "mean_absolute_difference_as_percent_of_the_mean_size": 13.3, "mean_absolute_difference_in_changes_between_members_as_percent_of_their_mean_size": 55.8}, "r²SCAN-D4 against ωB97M-V": {"on_each_member's_sign": {"agree": 5, "disagree": 0}, "on_each_pair's_order": {"agree": 4, "disagree": 1, "too_close_to_tell": 5}, "mean_difference": -13.8, "mean_absolute_difference_as_percent_of_the_mean_size": 27.3, "mean_absolute_difference_in_changes_between_members_as_percent_of_their_mean_size": 75.7}, "LC-ωPBE-D3(BJ) against ωB97M-V": {"on_each_member's_sign": {"agree": 5, "disagree": 0}, "on_each_pair's_order": {"agree": 9, "disagree": 0, "too_close_to_tell": 1}, "mean_difference": 16.5, "mean_absolute_difference_as_percent_of_the_mean_size": 32.5, "mean_absolute_difference_in_changes_between_members_as_percent_of_their_mean_size": 21.6}, "ωB97M-V in C-PCM against ωB97M-V": {"on_each_member's_sign": {"agree": 5, "disagree": 0}, "on_each_pair's_order": {"agree": 9, "disagree": 0, "too_close_to_tell": 1}, "mean_difference": 9.14, "mean_absolute_difference_as_percent_of_the_mean_size": 19.5, "mean_absolute_difference_in_changes_between_members_as_percent_of_their_mean_size": 74.3}}}, {"quantity": "the path's highest free energy above the separate reactants at 25 °C, in kJ/mol", "methods_and_checks": ["Each cluster is a free molecule, whose name gives the bond that breaks after a dash, or as atoms 1 and 2 of its SMILES, and one step's rate isn't a film's etch rate. The functionals' values are def2-TZVPD single points by PySCF 2.15.1, in SMD water unless another continuum is named, on B3LYP-D4's structures, which a learned potential proposed, and with B3LYP-D4's vibrations. Any CCSD(T) is Psi4 1.11's DLPNO, with MP2's correction to the basis limit and ωB97M-V's solvation. The separate reactants are the cluster alone, and the etchant with its waters, each at 1 mol/L but for water, which is pure. Every method's barrier is along the path whose top is the lowest found by ωB97M-V, though it may start from a minimum beside that path, and every method's highest free energy is on that same path, which needn't be the lowest by the other methods. These calculations missed their check against measurements. ωB97M-V's barriers are 13 kJ/mol (17%) off on average for molecules in water, and order 49 of 53 clearly different pairs rightly, but its differences are about as far off as the measured ones are large. Against films' etch rates it's 27 kJ/mol (30%) off for Si, Ge and their compounds, and 44 (54%) too low for metals' oxides. It orders only 24 of 35 clear pairs of films rightly, and wrongly makes nitride faster than silica in dilute HF, and Ge slower than Si in H₂O₂.", {"for": ["OH⁻"], "about": "Water's own path also runs in such a bath, so a barrier above water's doesn't mean that this etchant slows the step."}, {"for": ["H₂O₂, as an oxidant", "HO₂⁻, as an oxidant", "peracetic acid, as an oxidant"], "about": "In our oxidations by peroxides, ωB97M-V is on average 14 kJ/mol (about 12% of the barrier) above CCSD(T) at 100 highest saddles whose O–O is over 1.7 Å, by up to 49, but on average level with it at 292 shorter ones. So a barrier with a long O–O is probably too high, and its choice between two mechanisms with unlike O–O lengths is unreliable."}, {"for": ["H₂O₂, as an oxidant", "HO₂⁻, as an oxidant", "peracetic acid, as an oxidant"], "about": "The products' complex is the lowest oxidised form that was found, which may lie further steps beyond the last saddle."}], "members": [{"member": "water", "ωB97M-V": 69.1, "PBE0-D3(BJ)": 68.8, "r²SCAN-D4": 60.9, "LC-ωPBE-D3(BJ)": 84.7, "ωB97M-V in C-PCM": 90.4}, {"member": "OH⁻", "ωB97M-V": 32.6, "PBE0-D3(BJ)": 38.8, "r²SCAN-D4": 33.1, "LC-ωPBE-D3(BJ)": 37.9, "ωB97M-V in C-PCM": 36.7}, {"member": "H₂O₂, as an oxidant", "ωB97M-V": 55.9, "PBE0-D3(BJ)": 42.2, "r²SCAN-D4": 27.8, "LC-ωPBE-D3(BJ)": 74.5, "ωB97M-V in C-PCM": 68.1}, {"member": "HO₂⁻, as an oxidant", "ωB97M-V": 33.1, "PBE0-D3(BJ)": 38.8, "r²SCAN-D4": 31.8, "LC-ωPBE-D3(BJ)": 40.0, "ωB97M-V in C-PCM": 35.5}, {"member": "peracetic acid, as an oxidant", "ωB97M-V": 47.3, "PBE0-D3(BJ)": 37.7, "r²SCAN-D4": 29.3, "LC-ωPBE-D3(BJ)": 66.2, "ωB97M-V in C-PCM": 59.7}], "agreement": {"margin": 4.0, "all methods": {"on_each_member's_sign": {"agree": 5, "disagree": 0}, "on_each_pair's_order": {"agree": 4, "disagree": 1, "too_close_to_tell": 5}}, "PBE0-D3(BJ) against ωB97M-V": {"on_each_member's_sign": {"agree": 5, "disagree": 0}, "on_each_pair's_order": {"agree": 5, "disagree": 0, "too_close_to_tell": 5}, "mean_difference": -2.34, "mean_absolute_difference_as_percent_of_the_mean_size": 14.9, "mean_absolute_difference_in_changes_between_members_as_percent_of_their_mean_size": 57.5}, "r²SCAN-D4 against ωB97M-V": {"on_each_member's_sign": {"agree": 5, "disagree": 0}, "on_each_pair's_order": {"agree": 4, "disagree": 1, "too_close_to_tell": 5}, "mean_difference": -11.0, "mean_absolute_difference_as_percent_of_the_mean_size": 23.6, "mean_absolute_difference_in_changes_between_members_as_percent_of_their_mean_size": 77.1}, "LC-ωPBE-D3(BJ) against ωB97M-V": {"on_each_member's_sign": {"agree": 5, "disagree": 0}, "on_each_pair's_order": {"agree": 9, "disagree": 0, "too_close_to_tell": 1}, "mean_difference": 13.1, "mean_absolute_difference_as_percent_of_the_mean_size": 27.4, "mean_absolute_difference_in_changes_between_members_as_percent_of_their_mean_size": 40.6}, "ωB97M-V in C-PCM against ωB97M-V": {"on_each_member's_sign": {"agree": 5, "disagree": 0}, "on_each_pair's_order": {"agree": 9, "disagree": 0, "too_close_to_tell": 1}, "mean_difference": 10.5, "mean_absolute_difference_as_percent_of_the_mean_size": 22.0, "mean_absolute_difference_in_changes_between_members_as_percent_of_their_mean_size": 48.1}}}, {"quantity": "the free energy of the whole reaction with the neutral reagent, between separate molecules with no explicit water at 25 °C, in kJ/mol", "methods_and_checks": ["Each cluster is a free molecule, whose name gives the bond that breaks after a dash, or as atoms 1 and 2 of its SMILES, and one step's rate isn't a film's etch rate. The functionals' values are def2-TZVPD single points by PySCF 2.15.1, in SMD water unless another continuum is named, on B3LYP-D4's structures, which a learned potential proposed, and with B3LYP-D4's vibrations. Any CCSD(T) is Psi4 1.11's DLPNO, with MP2's correction to the basis limit and ωB97M-V's solvation. The separate reactants are the cluster alone, and the etchant with its waters, each at 1 mol/L but for water, which is pure.", "Against eight measured equilibria, ωB97M-V's net reactions are 28 kJ/mol (109%) too favourable for the four in which HF replaces a borate's OH, and 6 (47%) off on average for the rest."], "members": [{"member": "water", "ωB97M-V": -106.1, "PBE0-D3(BJ)": -89.1, "r²SCAN-D4": -104.4, "LC-ωPBE-D3(BJ)": -92.0, "CCSD(T)": -107.5, "ωB97M-V in C-PCM": -111.1}, {"member": "H₂O₂, as an oxidant", "ωB97M-V": -496.9, "PBE0-D3(BJ)": -474.6, "r²SCAN-D4": -489.0, "LC-ωPBE-D3(BJ)": -487.5, "CCSD(T)": -510.1, "ωB97M-V in C-PCM": -499.6}, {"member": "peracetic acid, as an oxidant", "ωB97M-V": -500.3, "PBE0-D3(BJ)": -475.6, "r²SCAN-D4": -482.8, "LC-ωPBE-D3(BJ)": -491.9, "CCSD(T)": -510.7, "ωB97M-V in C-PCM": -501.0}], "agreement": {"margin": 4.0, "all methods": {"on_each_member's_sign": {"agree": 3, "disagree": 0}, "on_each_pair's_order": {"agree": 2, "disagree": 1}}, "PBE0-D3(BJ) against ωB97M-V": {"on_each_member's_sign": {"agree": 3, "disagree": 0}, "on_each_pair's_order": {"agree": 2, "disagree": 0, "too_close_to_tell": 1}, "mean_difference": 21.3, "mean_absolute_difference_as_percent_of_the_mean_size": 5.8, "mean_absolute_difference_in_changes_between_members_as_percent_of_their_mean_size": 2.0}, "r²SCAN-D4 against ωB97M-V": {"on_each_member's_sign": {"agree": 3, "disagree": 0}, "on_each_pair's_order": {"agree": 2, "disagree": 0, "too_close_to_tell": 1}, "mean_difference": 9.03, "mean_absolute_difference_as_percent_of_the_mean_size": 2.5, "mean_absolute_difference_in_changes_between_members_as_percent_of_their_mean_size": 4.0}, "LC-ωPBE-D3(BJ) against ωB97M-V": {"on_each_member's_sign": {"agree": 3, "disagree": 0}, "on_each_pair's_order": {"agree": 2, "disagree": 0, "too_close_to_tell": 1}, "mean_difference": 10.6, "mean_absolute_difference_as_percent_of_the_mean_size": 2.9, "mean_absolute_difference_in_changes_between_members_as_percent_of_their_mean_size": 1.4}, "CCSD(T) against ωB97M-V": {"on_each_member's_sign": {"agree": 3, "disagree": 0}, "on_each_pair's_order": {"agree": 2, "disagree": 0, "too_close_to_tell": 1}, "mean_difference": -8.33, "mean_absolute_difference_as_percent_of_the_mean_size": 2.3, "mean_absolute_difference_in_changes_between_members_as_percent_of_their_mean_size": 3.0}, "ωB97M-V in C-PCM against ωB97M-V": {"on_each_member's_sign": {"agree": 3, "disagree": 0}, "on_each_pair's_order": {"agree": 2, "disagree": 0, "too_close_to_tell": 1}, "mean_difference": -2.8, "mean_absolute_difference_as_percent_of_the_mean_size": 0.8, "mean_absolute_difference_in_changes_between_members_as_percent_of_their_mean_size": 1.1}}}]}